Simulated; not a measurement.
{"step": "Ir(cyclo[CCH2CH2CHCHCH2CH2CH])* → Ir* + cyclo[CCH2CH2CHCHCH2CH2CH]*", "covered_by": "O*, 4 in the cell, or 3.9 a nm²", "face": "Ir(111)", "about": "Part of a network of reactions for the thermal atomic layer deposition of Ir on itself. The slab was cut from the crystal at rev-vdW-DF2's lattice (a = 3.859 Å), and is 11.1 Å thick, with its lowest 67% of atoms held. In rev-vdW-DF2's tests of this slab with Cl, CO and an adatom, a finer k-mesh than the energies' moved an energy of adsorption by up to 0.02 eV (1.0%), a wider cell (where the site was the same) by 0.05 eV (2.3%), and more held layers by 0.06 eV (2.9%), where the percentages are of those energies' mean size.", "method": "Plane-wave PAW DFT in our DFT code. rev-vdW-DF2 made the structures and vibrations, from starts that learned potentials proposed, and r²SCAN+rVV10, optB88-vdW and RPBE are single points on those structures. optB88-vdW is close kin to rev-vdW-DF2, so their agreement shows little. RPBE has no dispersion, so it binds large fragments too weakly, to the slab and to each other. A star marks what is adsorbed. Energies are electronic, with no zero-point energy unless they say so. PET-MAD ran with D3 dispersion. The slab is Ir96, with its lowest 64 atoms held, in a cell of 1.03 nm² by 30 Å, with a dipole correction. Its k-mesh is 2×2 shifted for structures and 3×3 shifted for energies, which are extrapolated from a Gaussian smearing of 0.2 eV. Each energy had a search for lower electronic states. rev-vdW-DF2's also tested for a magnet, and the other methods have spin only where it found one. In a bond or a structure the slab's atoms are marked (s) and the layer's (l), and z is from the slab's highest atom under the layer alone. Atoms count as bonded within 1.22 times the sum of their covalent radii plus 0.1 Å, and hollows of different stacking aren't told apart. Wavenumbers are with the slab held still, so by the reduced mass the stretch of a bond to one of its atoms is too low, by up to about half where that atom is much the lighter. The layer is held still too, so the stretch of a heavy atom's bond to one of its light atoms can be several times too low. The layer's copies are spectators, and whatever the equation names is added to them. Every structure has that same count, which stay whole on the slab but are arranged anew, and its energy is taken against the layer alone, as its own search arranged it, which needn't be the lowest way. What is added can squeeze the spectators into the rest of a small cell, which can cost more than on a wide face at this coverage. Only a metal atom that is added, bare or in a complex, may bond to spectators, and not if one of its ligands is their like. Any other bond to one counts as another species, and so as another step. Whether such a layer would form, or last at a process's temperature, isn't tested here. Each reactant and product is at its lowest found, in a cell of its own with the whole layer.", "the_layer_alone_in_rev-vdW-DF2": {"copies_by_their_bonds": {"O to 3 Ir": 4}}, "search": "The learned potential PET-MAD began 64 scans, tried tops in 96 further arrangements of the spectators, and refined the lowest. DFT tried 3 of its lowest paths, and a lower one may exist. Moves between sites, of the spectators too, are taken to be faster than the step.", "known_errors": ["Against 15 barriers of small molecules on Ru, Rh, Ir and NiAl, derived from measurements (three are those of functionals that match molecular beams, one of them RPBE), the mean absolute error was 0.41 eV (46% of the mean size) in rev-vdW-DF2, 0.50 (55%) in r²SCAN+rVV10, 0.35 (39%) in optB88-vdW and 0.16 (18%) in RPBE. On average rev-vdW-DF2 put the 7 from the gas 0.56 eV (77%) too low, the 5 splittings on the surface 0.29 eV (31%) too low and the 3 recombinations 0.28 eV (22%) too high. In rev-vdW-DF2, 29 differences between them of over 0.2 eV (0.87 on average) were 58% off, and 86% had the right sign. So rev-vdW-DF2 missed our pass mark (0.2 eV and 25%, with differences under 50% off and 85% right in sign). RPBE met it. Trends between faces are barely tested. No measured case had a halogen, a precursor or a large ligand, or was on Mo or a silicide.", "In all 26 whole reactions that were checked against tabulated enthalpies (of metal halides, carbonyls and RuO₄), all four methods put the way from the gaseous precursor to the film too far uphill, by a mean 1.6 to 1.9 eV a molecule (47% to 57% of the mean size). Their spread doesn't show this error, and how it's shared among the steps is unknown.", "That check is of clean faces. Among spectators only two values were checked, water's binding among O on Ru and CO's barrier to burning among O on Rh (with 0.44 of a layer, against the measured 0.5), and the mean absolute error was 0.18 eV (20% of the mean size) in rev-vdW-DF2, 0.33 (37%) in r²SCAN+rVV10, 0.18 (21%) in optB88-vdW and 0.27 (30%) in RPBE. These are too few for a pass.", "A lower arrangement may exist. A fragment that is no step's reactant has seldom had such a start.", "Of 161 random states and tops on covered faces, a search twice as long from another seed found one lower by over 0.1 eV for 29 (18%), by 1.12 eV at most, and only a higher one for 25. It found one for 1 of the 2 that had none.", "In 14 random cases with no spin in the narrower cells, VASP's r²SCAN+rVV10 gave the saddles' heights over their two ends within 0.008 eV of this program's on average (1.0% of their mean size), and 0.04 eV at worst."], "outcome": "The top is a saddle that was converged on DFT's forces, with a negative curvature along its mode. DFT relaxations from its two sides gave the structures before and after it. Those could stop at 0.05 eV/Å, so either may be a shelf and no true minimum. It's the highest point of a path of several stages, not all of which DFT followed.", "top_above_the_reactants_eV": {"covered": {"rev-vdW-DF2": 2.03, "r²SCAN+rVV10": 2.14, "optB88-vdW": 1.93, "RPBE": 2.06, "range": "0.21 eV, 10% of their mean size (0.21 eV without RPBE)"}, "clean": {"rev-vdW-DF2": 1.83, "r²SCAN+rVV10": 1.95, "optB88-vdW": 1.72, "RPBE": 1.99}}, "top_above_the_products_eV": {"covered": {"rev-vdW-DF2": 1.38, "r²SCAN+rVV10": 1.36, "optB88-vdW": 1.29, "RPBE": 1.1, "range": "0.28 eV, 22% of their mean size (0.09 eV without RPBE)"}, "clean": {"rev-vdW-DF2": 0.69, "r²SCAN+rVV10": 0.75, "optB88-vdW": 0.57, "RPBE": 0.45}}, "reaction_energy_eV": {"covered": {"rev-vdW-DF2": 0.65, "r²SCAN+rVV10": 0.78, "optB88-vdW": 0.64, "RPBE": 0.96, "range": "0.32 eV, 42% of their mean size (0.14 eV without RPBE)", "signs": "agree"}, "clean": {"rev-vdW-DF2": 1.13, "r²SCAN+rVV10": 1.2, "optB88-vdW": 1.15, "RPBE": 1.54}}, "rise_of_the_top_from_the_clean_face_eV": {"rev-vdW-DF2": 0.47, "r²SCAN+rVV10": 0.42, "optB88-vdW": 0.45, "RPBE": 0.47, "range": "0.05 eV, 11% of their mean size (0.05 eV without RPBE)", "signs": "agree"}, "rates": {"about": "By transition-state theory, at kT/h over the highest in free energy of the top and the two sides, with no tunnelling, diffusion or count of equivalent paths. Where two fragments meet, a constant is per site, and is to be multiplied by both coverages. The adsorbate's atoms vibrate harmonically on a rigid slab, with imaginary modes and those under 50 cm⁻¹ raised to that, which understates the entropy of what is loosely bound. They leave out the layer's own vibrations and the entropy of its arrangements.", "°C": [200, 300, 400], "forward": {"rev-vdW-DF2_zero_point_change_to_the_top_eV": -0.07, "rev-vdW-DF2_prefactor_over_the_top_at_300_°C_per_s": "9.0e+12", "log10_rate_constant_per_s": {"rev-vdW-DF2": [-8.0, -4.3, -1.6], "r²SCAN+rVV10": [-9.1, -5.2, -2.5], "optB88-vdW": [-6.9, -3.4, -0.9], "RPBE": [-8.3, -4.5, -1.9], "range": [2.2, 1.8, 1.6], "range_without_RPBE": [2.2, 1.8, 1.6]}}, "backward": {"rev-vdW-DF2_zero_point_change_to_the_top_eV": -0.04, "rev-vdW-DF2_prefactor_over_the_top_at_300_°C_per_s": "3.0e+13", "log10_rate_constant_per_s": {"rev-vdW-DF2": [-0.9, 1.7, 3.5], "r²SCAN+rVV10": [-0.6, 1.9, 3.7], "optB88-vdW": [0.1, 2.5, 4.2], "RPBE": [2.1, 4.2, 5.6], "range": [3.0, 2.5, 2.1], "range_without_RPBE": [1.0, 0.8, 0.7]}}}, "in_rev-vdW-DF2": {"apart": {"Ir(cyclo[CCH2CH2CHCHCH2CH2CH])*": "Ir to 3 Ir; C to 1 Ir (×2)", "Ir*": "Ir to 2 Ir; Ir to a spectator's O (×2)", "cyclo[CCH2CH2CHCHCH2CH2CH]*": "C to 2 Ir; C to 1 Ir (×3)"}, "along_the_path": {"before": {"eV_against_the_top_on_the_structures_mesh": -1.54, "parting_Ir1–C11_Å": 2.19, "bonded": "Ir to 3 Ir; C to 2 Ir; C to 1 Ir; Ir to a spectator's O"}, "top": {"eV_against_the_top_on_the_structures_mesh": 0.0, "parting_Ir1–C11_Å": 2.91, "bonded": "Ir to 3 Ir; C to 2 Ir; C to 1 Ir; Ir to a spectator's O"}, "after": {"eV_against_the_top_on_the_structures_mesh": 0.0, "parting_Ir1–C11_Å": 3.22, "bonded": "Ir to 3 Ir; C to 2 Ir; C to 1 Ir; Ir to a spectator's O"}}, "at_the_top": {"bonds_to_the_slab_Å": {"Ir1–Ir(s)": [2.4, 2.6, 2.9], "C2–Ir(s)": [2.05, 2.2], "C3–Ir(s)": [2.13]}, "own_bonds_Å": {"C2–C3": 1.5, "C3–C5": 1.53, "C5–C8": 1.55, "C8–C11": 1.51, "C11–C13": 1.35, "C13–C15": 1.5, "C2–C18": 1.53, "C15–C18": 1.54}, "bader_charge_e": 0.37, "bader_charges_e": {"Ir1": 0.41, "C2": -0.2, "C3": -0.08, "C5": 0.04, "C8": 0.04, "C11": -0.05, "C13": -0.05, "C15": 0.03, "C18": 0.04}, "work_function_eV": {"the_layer_alone": 6.01, "with_it": 4.51}, "wavenumbers_cm-1": "36 69 86 107 138 162 168 205 216 232 273 279 315 392 439 480 530 604 660 695 736 789 832 837 894 919 951 959 991 995 1020 1069 1100 1156 1176 1200 1220 1248 1269 1276 1280 1313 1331 1339 1354 1380 1401 1433 1608 2551 2728 2891 2893 2908 2932 2943 2972 2984 2993 3014", "to_the_nearest_spectators_Å": ["Ir1–O(l) 1.86", "H4–O(l) 3.16", "Ir1–O(l) 3.34"], "structure_Å": "Ir1 0.00 0.00 1.99; C2 -2.41 4.22 1.69; C3 -3.67 3.47 2.00; H4 -4.38 4.10 2.58; C5 -3.56 2.10 2.66; H6 -3.04 1.37 1.97; H7 -4.58 1.70 2.78; C8 -2.82 1.99 4.02; H9 -2.96 2.93 4.58; H10 -3.32 1.21 4.60; C11 -1.34 1.65 3.98; H12 -1.08 0.68 4.42; C13 -0.31 2.44 3.63; H14 0.70 2.03 3.80; C15 -0.26 3.86 3.15; H16 0.33 4.42 3.90; H17 0.41 3.87 2.25; C18 -1.51 4.70 2.82; H19 -2.13 4.83 3.73; H20 -1.12 5.71 2.57; Ir(s) -1.72 -1.31 0.06; Ir(s) -0.30 1.20 -0.07; Ir(s) 1.09 -1.35 0.06; Ir(s) -1.64 3.43 -0.04; Ir(s) -3.00 5.67 0.14; Ir(s) -4.39 3.39 -0.01; O(l) -1.49 -1.11 2.04; O(l) -7.13 5.00 1.32; O(l) 2.48 -2.15 1.37"}}, "doubts": ["Some of these results are doubtful; see the notes after them."], "notes_on_the_results": {"doubts": ["On a rigid slab the saddle has no imaginary mode, so its lowest one is left out of the rates.", "In rev-vdW-DF2 the minimum just after the top is shallow, and lies about 1.38 eV above the products' own states. The way on from there wasn't followed, so the barrier may be too low."]}, "run_times": ["a search for a fragment's layers with the learned potential PET-MAD (114 atoms): 1,346 s on 16 vCPUs (AMD EPYC).", "anneals by molecular dynamics, and relaxations with a learned potential, and not DFT (100 atoms): 142 s on one shared H100.", "relaxations with a learned potential, and not DFT (100 atoms): 1 s on one shared H100.", "rev-vdW-DF2 relaxation of a slab in our DFT code, 5 runs (100 atoms): 65 to 138 s each on 16 vCPUs (AMD EPYC).", "rev-vdW-DF2 single point on a slab in our DFT code, with a search for lower electronic states, 4 runs (100 to 120 atoms): 50 to 1,760 s each on 16 vCPUs (AMD EPYC, Intel Xeon).", "a search for a fragment's poses with the learned potential PET-MAD (116 atoms): 999 s on 16 vCPUs (AMD EPYC).", "a search for a step's saddles with the learned potential PET-MAD, 2 runs (116 to 120 atoms): 2,913 to 6,679 s each on 16 vCPUs (AMD EPYC, Intel Xeon).", "a search for a fragment's poses among spectators with the learned potential PET-MAD (120 atoms): 274 s on 16 vCPUs (AMD EPYC).", "rev-vdW-DF2 search for a saddle and its ends in our DFT code, with the learned potential PET-MAD choosing the steps (120 atoms): 1,727 s on 16 vCPUs (AMD EPYC).", "r²SCAN+rVV10 single point on a slab in our DFT code, with a search for lower electronic states, 2 runs (100 to 120 atoms): 361 to 754 s each on 16 vCPUs (AMD EPYC, Intel Xeon).", "optB88-vdW single point on a slab in our DFT code, with a search for lower electronic states, 2 runs (100 to 120 atoms): 166 to 345 s each on 16 vCPUs (Intel Xeon).", "RPBE single point on a slab in our DFT code, with a search for lower electronic states, 2 runs (100 to 120 atoms): 63 to 128 s each on 16 vCPUs (AMD EPYC, Intel Xeon).", "rev-vdW-DF2 force constants of an adsorbate by finite differences in our DFT code, 4 runs (120 atoms): 1,475 to 2,555 s each on 16 vCPUs (Intel Xeon)."]}